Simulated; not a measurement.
{"formula": "MoO2(NO3)2", "space_group": "P2_1/c", "property": "surface energy and band edges", "of": {"face": "(1 0 0)", "termination": "O, with ON at 1.03 Å beneath it as cut"}, "method": {"name": "r²SCAN+rVV10 on a slab, with HSE06 for the band edges that are marked so", "program": "dft", "known_error": "In our tests on ten faces, ionisation energies were on average 0.4 eV off in HSE06 and 0.8 in r²SCAN, and up to 1.1 and 1.7 too low (MgO), and seven faces' affinities 0.3 and 0.4 eV off on average, and up to 0.9 and 1.2; the surface energy is untested."}, "notes": ["Layers, chains or molecules can stay where the learned potential left them, with forces under the limit, so the outer atoms' moves are unsure.", "The cut breaks no bond between nearest neighbours.", "The slab is bare and stoichiometric. A learned potential (PET-OMat) chose its cut and starting positions, from which r²SCAN+rVV10 relaxed it, with its middle held. A reconstruction may have been missed.", "The remaining notes are on the crystal's structure and ground state.", "In a wide-gap oxide of Ti, V, Nb, Ta, Mo or W, the gap in r²SCAN+rVV10 is typically 0 to 15% below the measured edge of absorption, by our tests."], "values": {"surface_energy_J_per_m2": 0.097, "ionisation_energy_eV": 8.74, "electron_affinity_eV": 5.54, "ionisation_energy_hse06_eV": 9.57, "electron_affinity_hse06_eV": 5.25, "gap_at_face_eV": 3.2, "tensile_surface_stress_averaged_over_directions_N_per_m": -0.1, "outer_atoms_move_out_from_slab_middle_A": {"O": 0.01}}, "structure": {"cell": {"a": 8.293, "b": 5.155, "c": 14.61, "beta": 111.8}, "sites": [["Mo", "4e", 0.0618, 0.141, 0.1714], ["N", "4e", 0.2234, 0.6689, 0.9571], ["N", "4e", 0.3541, 0.1283, 0.7736], ["O", "4e", 0.022, 0.6282, 0.733], ["O", "4e", 0.0757, 0.5519, 0.9286], ["O", "4e", 0.1359, 0.0098, 0.0898], ["O", "4e", 0.2092, 0.6103, 0.4113], ["O", "4e", 0.2403, 0.0321, 0.695], ["O", "4e", 0.3037, 0.149, 0.2947], ["O", "4e", 0.3536, 0.5878, 0.0159], ["O", "4e", 0.4872, 0.0265, 0.821]], "relaxed_in": "r²SCAN+rVV10", "starting_structure": "a calculated one from the Materials Project", "slab": {"atoms": 132, "thickness_A": 23.1, "surface_cell": {"a": 5.16, "b": 14.61, "gamma": 90.0}}}, "ground_state": {"method": "r²SCAN+rVV10", "program": "dft", "energy_above_hull_meV_per_atom": 0, "magnetic_order": "none"}, "run_times": {"this_property": ["The learned potential PET-OMat, first guess at the structure, which DFT may not use (44 atoms): 26 s on 4 vCPUs (AMD EPYC).", "The learned potential PET-OMat, screening and relaxations of candidate slabs, 4 runs: from 2.9 min (at most 128 atoms, 1 face) to 16 min (at most 200 atoms, 8 faces) on 16 vCPUs (AMD EPYC), summing to 30 min.", "r²SCAN+rVV10 relaxation in a fixed cell, 6 runs (8 k-points, cell with vacuum): from 24 s (44 atoms, 6 steps) to 2.8 min (132 atoms, 14 steps) on 16 vCPUs (AMD EPYC), summing to 7.4 min.", "r²SCAN+rVV10 single point, 12 runs: from 9 s (44 atoms, 24 k-points) to 67 s (132 atoms, 8 k-points, cell with vacuum) on 16 vCPUs (AMD EPYC), summing to 4.7 min.", "r²SCAN+rVV10 single point with band energies, 4 runs: from 8 s (44 atoms, 12 k-points, bands at 1 k-point) to 2.1 min (132 atoms, 8 k-points, bands at 22 k-points, cell with vacuum) on 16 vCPUs (AMD EPYC), summing to 5.1 min.", "HSE06 single point with band energies (44 atoms, 12 k-points, bands at 3 k-points): 38 s on 16 vCPUs (AMD EPYC).", "HSE06 single point, 3 runs (cell with vacuum): from 32 s (44 atoms, 6 k-points) to 90 s (88 atoms, 3 k-points) on 16 vCPUs (AMD EPYC), summing to 3.2 min.", "Together these used 14 vCPU-hours.", "These runs were for 3 cuts of its faces together."]}}